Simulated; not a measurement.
{"formula": "ErCoH6", "space_group": "R-3m", "property": "effective masses", "method": {"name": "r²SCAN without spin–orbit coupling or phonons, as the bare bands' conductivity masses, averaged over each edge's carriers at 300 K", "program": "Our DFT code and BoltzTraP2 26.3.1", "known_error": "We have no test on the edges of a gap that may lie between d levels, whose masses depend strongly on the functional."}, "notes": ["A carrier's mass is the harmonic mean over directions.", "The distance to the next band is the least at one k-point, among the states within 0.1 eV of the edge.", "Real 4f levels, which are left out, can lie within the gap, and then take the place of a band edge.", "Spin–orbit coupling splits a degenerate valence top, and can make the holes' density-of-states mass lighter.", "Coordinates of k are in the reciprocal axes of the conventional cell.", "The remaining notes are on the crystal's structure and ground state.", "Er is calculated as trivalent, with its 4f electrons held in the core, so their moment and levels are left out. Its PAW file is pslibrary's, regenerated with an added f projector that was set by agreement with VASP.", "The gap in r²SCAN is typically 20 to 30% too narrow, by our tests."], "structure": {"cell": {"a": 4.239, "c": 10.966}, "sites": [["Er", "3a", 0, 0, 0], ["Co", "3b", 0, 0, 0.5], ["H", "18h", 0.1635, 0.8365, 0.2425]], "relaxed_in": "r²SCAN", "starting_structure": "a calculated one from the Alexandria database"}, "values": {"electron_mass_mₑ": 0.67, "electron_density_of_states_mass_mₑ": 2.3, "effective_density_of_conduction_states_at_300_K_per_cm3": 8.8e+19, "conduction_bottom_at": "zone-boundary point k = (0, 0.5, 1)", "distance_to_the_next_conduction_band_eV": 2.82, "hole_mass_mₑ": 0.46, "hole_masses_by_direction_mₑ": {"in the ab plane": 0.49, "along c": 0.41}, "hole_density_of_states_mass_mₑ": 0.8, "effective_density_of_valence_states_at_300_K_per_cm3": 1.8e+19, "valence_top_at": "Γ", "distance_to_the_next_valence_band_eV": 0.0}, "ground_state": {"method": "r²SCAN", "program": "our DFT code", "energy_above_hull_meV_per_atom": 2, "magnetic_order_without_4f_moments": "none"}, "notes_on_the_results": {"notes": ["Two bands meet at the valence top, to within 5 meV."]}, "run_times": {"this_property": ["Our DFT code, r²SCAN single point with band energies, 5 runs (8 atoms, 196 k-points): from 6 s (bands at 111 k-points) to 10 s (bands at 320 k-points) on 4 vCPUs (Intel Xeon), summing to 41 s.", "BoltzTraP2, band interpolation and Boltzmann transport (8 atoms, 3 bands, 620 irreducible k-points): 10 s on 4 vCPUs (Intel Xeon).", "Together these used 3.4 vCPU-minutes."]}}